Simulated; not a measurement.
{"series": "Core levels after adsorption of compounds of Ga on hydroxylated monoclinic ZrO₂(-111), with 4.5 bridging OH per nm²", "what_changes": "the ligands", "about": "These values are gathered from the members' own records, and the series may have further members that aren't given here. A pair of members is compared in the methods that have both. The methods disagree on it if two put it in opposite orders, each by more than any stated margin, and it's otherwise too close to tell if one is within that margin. Signs are counted likewise. A percentage is null where the mean size is within the margin. Agreement between methods doesn't show that they're right.", "quantities": [{"quantity": "Ga 2p3/2 binding energy from the clean face's vacuum level, in eV", "methods_and_checks": ["Plane-wave PAW DFT in VASP 6.6.1, as the difference of total energies with and without a core hole, corrected on a surface for the hole's periodic images. Each functional takes the same structure, which r²SCAN+rVV10 in our DFT code relaxed, mostly from a learned potential's proposal. Each element's binding energies are tied to one measured line, so the functionals' agreement on their size shows little, and it's their changes between members that test them. The runs have a frozen core, and on our test molecules r²SCAN's 2p shifts of Al, Si, P and S were on average 6 to 7% larger than all-electron PySCF's, by up to 0.6 eV, and some metals' were off by as large a share or more. A small shift whose initial- and final-state parts nearly cancel can be off by a larger one. A member with unlike atoms of an element gives the sort that its note names. Unless the quantity names an element, that atom can be of another element from one member to the next, as the one that binds comes first. Outside metals each face has its own zero, its vacuum level, so a change of binding energy between faces includes that of their potentials, and spectra wouldn't show it as it stands. Members can differ in their site and coverage, and their own records have the known errors."], "members": [{"member": "GaMe3", "note": "2p3/2 of Ga in GaMe3, bonded to 3 C, and to O of the surface; its sort is unchecked against measurements", "r²SCAN": 1120.69, "HSE06": 1120.69, "PBEsol": 1120.58}, {"member": "GaEt3", "note": "2p3/2 of Ga in GaEt3, bonded to 3 C, and to O of the surface; its sort is unchecked against measurements", "r²SCAN": 1120.61, "HSE06": 1120.61, "PBEsol": 1120.51}], "agreement": {"margin": 0.1, "all methods": {"on_each_member's_sign": {"agree": 2, "disagree": 0}, "on_each_pair's_order": {"agree": 0, "disagree": 0, "too_close_to_tell": 1}}, "HSE06 against r²SCAN": {"on_each_member's_sign": {"agree": 2, "disagree": 0}, "on_each_pair's_order": {"agree": 0, "disagree": 0, "too_close_to_tell": 1}, "mean_difference": 0.0, "mean_absolute_difference_as_percent_of_the_mean_size": 0.0, "mean_absolute_difference_in_changes_between_members_as_percent_of_their_mean_size": null}, "PBEsol against r²SCAN": {"on_each_member's_sign": {"agree": 2, "disagree": 0}, "on_each_pair's_order": {"agree": 0, "disagree": 0, "too_close_to_tell": 1}, "mean_difference": -0.105, "mean_absolute_difference_as_percent_of_the_mean_size": 0.0, "mean_absolute_difference_in_changes_between_members_as_percent_of_their_mean_size": null}}}, {"quantity": "shift of the named atom's line from the free molecule's, in eV", "methods_and_checks": ["Plane-wave PAW DFT in VASP 6.6.1, as the difference of total energies with and without a core hole, corrected on a surface for the hole's periodic images. Each functional takes the same structure, which r²SCAN+rVV10 in our DFT code relaxed, mostly from a learned potential's proposal. Each element's binding energies are tied to one measured line, so the functionals' agreement on their size shows little, and it's their changes between members that test them. The runs have a frozen core, and on our test molecules r²SCAN's 2p shifts of Al, Si, P and S were on average 6 to 7% larger than all-electron PySCF's, by up to 0.6 eV, and some metals' were off by as large a share or more. A small shift whose initial- and final-state parts nearly cancel can be off by a larger one. A member with unlike atoms of an element gives the sort that its note names. Unless the quantity names an element, that atom can be of another element from one member to the next, as the one that binds comes first. Outside metals each face has its own zero, its vacuum level, so a change of binding energy between faces includes that of their potentials, and spectra wouldn't show it as it stands. Members can differ in their site and coverage, and their own records have the known errors."], "members": [{"member": "GaMe3", "note": "2p3/2 of Ga in GaMe3, bonded to 3 C, and to O of the surface; counted from free GaMe3's Ga bonded to 3 C; its sort is unchecked against measurements", "r²SCAN": -2.47, "HSE06": -2.47, "PBEsol": -2.5}, {"member": "GaEt3", "note": "2p3/2 of Ga in GaEt3, bonded to 3 C, and to O of the surface; counted from free GaEt3's Ga bonded to 3 C; its sort is unchecked against measurements", "r²SCAN": -2.15, "HSE06": -2.16, "PBEsol": -2.15}], "agreement": {"margin": 0.1, "all methods": {"on_each_member's_sign": {"agree": 2, "disagree": 0}, "on_each_pair's_order": {"agree": 1, "disagree": 0}}, "HSE06 against r²SCAN": {"on_each_member's_sign": {"agree": 2, "disagree": 0}, "on_each_pair's_order": {"agree": 1, "disagree": 0}, "mean_difference": -0.005, "mean_absolute_difference_as_percent_of_the_mean_size": 0.2, "mean_absolute_difference_in_changes_between_members_as_percent_of_their_mean_size": 3.1}, "PBEsol against r²SCAN": {"on_each_member's_sign": {"agree": 2, "disagree": 0}, "on_each_pair's_order": {"agree": 1, "disagree": 0}, "mean_difference": -0.015, "mean_absolute_difference_as_percent_of_the_mean_size": 0.6, "mean_absolute_difference_in_changes_between_members_as_percent_of_their_mean_size": 9.4}}}, {"quantity": "C 1s binding energy from the clean face's vacuum level, in eV", "methods_and_checks": ["Plane-wave PAW DFT in VASP 6.6.1, as the difference of total energies with and without a core hole, corrected on a surface for the hole's periodic images. Each functional takes the same structure, which r²SCAN+rVV10 in our DFT code relaxed, mostly from a learned potential's proposal. Each element's binding energies are tied to one measured line, so the functionals' agreement on their size shows little, and it's their changes between members that test them. The runs have a frozen core, and on our test molecules r²SCAN's 2p shifts of Al, Si, P and S were on average 6 to 7% larger than all-electron PySCF's, by up to 0.6 eV, and some metals' were off by as large a share or more. A small shift whose initial- and final-state parts nearly cancel can be off by a larger one. A member with unlike atoms of an element gives the sort that its note names. Unless the quantity names an element, that atom can be of another element from one member to the next, as the one that binds comes first. Outside metals each face has its own zero, its vacuum level, so a change of binding energy between faces includes that of their potentials, and spectra wouldn't show it as it stands. Members can differ in their site and coverage, and their own records have the known errors."], "members": [{"member": "GaMe3", "note": "1s of C in GaMe3, bonded to 3 H and Ga; the mean of 1 at 287.86 and 2 at 287.84 in r²SCAN; its sort is unchecked against measurements", "r²SCAN": 287.84, "HSE06": 287.87, "PBEsol": 287.92}, {"member": "GaEt3", "note": "1s of C in GaEt3, bonded to 2 H, C and Ga; the mean of 2 at 288.01 and 1 at 288.34 in r²SCAN; its sort is unchecked against measurements", "r²SCAN": 288.12, "HSE06": 288.14, "PBEsol": 288.23}], "agreement": {"margin": 0.1, "all methods": {"on_each_member's_sign": {"agree": 2, "disagree": 0}, "on_each_pair's_order": {"agree": 1, "disagree": 0}}, "HSE06 against r²SCAN": {"on_each_member's_sign": {"agree": 2, "disagree": 0}, "on_each_pair's_order": {"agree": 1, "disagree": 0}, "mean_difference": 0.025, "mean_absolute_difference_as_percent_of_the_mean_size": 0.0, "mean_absolute_difference_in_changes_between_members_as_percent_of_their_mean_size": 3.6}, "PBEsol against r²SCAN": {"on_each_member's_sign": {"agree": 2, "disagree": 0}, "on_each_pair's_order": {"agree": 1, "disagree": 0}, "mean_difference": 0.095, "mean_absolute_difference_as_percent_of_the_mean_size": 0.0, "mean_absolute_difference_in_changes_between_members_as_percent_of_their_mean_size": 10.7}}}, {"quantity": "shift from the substrate's own line, of a surface atom that the species has changed, in eV", "methods_and_checks": ["Plane-wave PAW DFT in VASP 6.6.1, as the difference of total energies with and without a core hole, corrected on a surface for the hole's periodic images. Each functional takes the same structure, which r²SCAN+rVV10 in our DFT code relaxed, mostly from a learned potential's proposal. Each element's binding energies are tied to one measured line, so the functionals' agreement on their size shows little, and it's their changes between members that test them. The runs have a frozen core, and on our test molecules r²SCAN's 2p shifts of Al, Si, P and S were on average 6 to 7% larger than all-electron PySCF's, by up to 0.6 eV, and some metals' were off by as large a share or more. A small shift whose initial- and final-state parts nearly cancel can be off by a larger one. A member with unlike atoms of an element gives the sort that its note names. Unless the quantity names an element, that atom can be of another element from one member to the next, as the one that binds comes first. Outside metals each face has its own zero, its vacuum level, so a change of binding energy between faces includes that of their potentials, and spectra wouldn't show it as it stands. Members can differ in their site and coverage, and their own records have the known errors."], "members": [{"member": "GaMe3", "note": "1s of surface O bonded to H and Zr, and to Ga of the species; its sort is unchecked against measurements", "r²SCAN": 1.48, "HSE06": 1.46, "PBEsol": 1.33}, {"member": "GaEt3", "note": "1s of surface O bonded to H and Zr, and to Ga of the species; its sort is unchecked against measurements", "r²SCAN": 1.33, "HSE06": 1.32, "PBEsol": 1.2}], "agreement": {"margin": 0.1, "all methods": {"on_each_member's_sign": {"agree": 2, "disagree": 0}, "on_each_pair's_order": {"agree": 1, "disagree": 0}}, "HSE06 against r²SCAN": {"on_each_member's_sign": {"agree": 2, "disagree": 0}, "on_each_pair's_order": {"agree": 1, "disagree": 0}, "mean_difference": -0.015, "mean_absolute_difference_as_percent_of_the_mean_size": 1.1, "mean_absolute_difference_in_changes_between_members_as_percent_of_their_mean_size": 6.7}, "PBEsol against r²SCAN": {"on_each_member's_sign": {"agree": 2, "disagree": 0}, "on_each_pair's_order": {"agree": 1, "disagree": 0}, "mean_difference": -0.14, "mean_absolute_difference_as_percent_of_the_mean_size": 10.0, "mean_absolute_difference_in_changes_between_members_as_percent_of_their_mean_size": 13.3}}}]}